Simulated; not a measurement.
{"material": "amorphous SiO₂/largely crystalline HfO₂ with an oxide layer of 50% Ge and 50% Rb, at 3.6×10¹⁴ cations/cm²", "family": "thinner and thicker dipole layers between amorphous silica and largely crystalline hafnia", "design": {"dopant": "Rb", "codopant": "Ge", "share": 50, "cations": 4}, "added_cations_1e14_per_cm2": {"Ge": 1.81, "Rb": 1.81}, "method": "Learned potentials made this structure. NEP89 quenched the two films, and PET-MAD relaxed them, and then, with every mass set to 25 u, melted the middle of the stack at 5000 K, held it at 3200 K for 4.5 ps, cooled it to 1400 K in 9 ps and then to 100 K, and relaxed it. r²SCAN at 500 eV (PAW, Γ point, dipole correction) then relaxed it for up to 12 steps, towards 0.12 eV/Å. Atoms tagged 0 stayed where the potentials put them, and those tagged 2 moved as one body. The undoped stacks' and crystalline oxides' values were calculated beforehand in the DFT code, with the same PAW files. A threshold shift is the vacuum step of a blank, which is the same stack with a layer of HfO₂, less this stack's. The blank's layer has as many cations as this one. What HSE06 adds to the blank is taken from a blank with eight. No cell was tested for whether bonds still join the silica to the hafnia.", "check_against_measurements": "At this dose the method failed its check. With La, Al and Y, mean shifts from the blank were 0.165 V off, where predicting no shift gives 0.166, though the three came out in the measured order. From the stack with no layer, which wasn't the check's zero, they were 0.05 V off. The measured values were interpolated or scaled from other doses, and the other elements and quantities are unchecked at this one. No measured shift was compared for Ge. No measured shift was compared for Rb.", "limits": "There is no silicon channel, gate metal or fixed charge, and the layer was put at the interface by hand. The potentials have no explicit long-range electrostatics. PET-MAD's energies favour large dipoles more than r²SCAN's do, so it probably exaggerates differences between layers. The slab's free faces can set its gap. The melt's height is fixed by an assumed volume for each oxide, which the added thickness mostly repeats.", "note": "This is one small glass. Its step scatters from glass to glass by 0.6 to 1.2 V, depending on the layer, so only the mean of many is a prediction. A state's shares are as the DFT code divides it among the atoms, and another division would give other shares.", "zero_of_the_shifts": "The blank only adds HfO₂ to HfO₂, which should shift nothing, yet its vacuum step lies 0.21 ± 0.05 V from that of the stack with no layer, for an unknown cause. So the zero of these shifts is unsure by about that much, and those from the blank were mostly more negative than the measured ones.", "threshold_shift_of_all_cells_V": {"mean": -0.811, "standard_error": 0.086, "cells": 125, "mean_from_the_stack_with_no_layer": -0.596}, "r2SCAN": {"vacuum_step_hafnia_less_silica_eV": -0.42, "slab_gap_eV": 2.703, "highest_filled_state_shares": {"O": 0.96, "Si": 0.0, "Hf": 0.04, "Rb": 0.0, "Ge": 0.0}, "lowest_empty_state_shares": {"O": 0.58, "Si": 0.08, "Hf": 0.0, "Rb": 0.01, "Ge": 0.34}, "threshold_shift_V": -1.178, "largest_force_left_eV_per_angstrom": 0.084, "dopants": {"Ge": {"effective_coordination_number": 3.71, "oxygen_bond_angstrom": 1.751, "share_of_its_oxygens_on_Si": 0.75, "share_of_its_oxygens_on_Hf": 0.25}, "Rb": {"effective_coordination_number": 5.76, "oxygen_bond_angstrom": 2.915, "share_of_its_oxygens_on_Si": 0.5, "share_of_its_oxygens_on_Hf": 0.64}}, "Si_O_Si_bridges": 43, "oxygens_on_one_Si": 10, "O_O_bonds": 0}, "structure_from_the_learned_potentials": {"cell_angstrom": [10.5, 10.5, 28.0], "elements": "O O Si O O Si O Si Si O O O Si O O O O O O O O O O Si O O O O O Si Si O Si Si O O O O Si O O O O Si Si O Si Si Si O O Si Si O Si O O O Si O O O Si O Si O O Si O O O Si O O Hf O O O Hf O Hf O O O O O O Hf O O Hf O O O O O Hf O Hf O Hf O Hf O Hf Hf O Hf Hf Hf O Hf O O Hf O O Hf O Hf O Hf O O O O O O O O Hf Hf O Hf O O O O Hf O Hf O O O O O Rb Ge O Rb O O Ge", "tags": "101110010000011110111100011001100101111000100010100000101101001000011010121221211211122112111121122211222212222121212122112212211112111222211212111111111", "positions_angstrom": [[6.922, 7.681, 11.525], [4.267, 9.809, 8.742], [2.429, 1.906, 11.458], [10.389, 3.27, 13.412], [0.86, 2.177, 11.239], [1.011, 0.326, 6.695], [6.202, 9.382, 6.821], [7.739, 0.324, 11.873], [4.406, 6.244, 7.163], [1.91, 1.123, 5.593], [3.037, 5.492, 7.554], [6.726, 3.792, 5.134], [10.164, 8.204, 6.582], [1.242, 6.599, 9.77], [8.848, 0.986, 12.767], [2.627, 0.627, 12.563], [8.91, 3.498, 11.249], [7.624, 4.59, 7.552], [2.257, 9.288, 10.377], [6.514, 10.019, 12.655], [3.19, 3.171, 12.133], [2.994, 1.261, 10.064], [8.337, 10.475, 7.812], [10.288, 6.881, 9.123], [7.386, 8.302, 8.86], [1.808, 3.995, 9.269], [8.402, 9.704, 10.863], [5.408, 3.419, 7.415], [9.9, 5.67, 8.117], [3.82, 4.718, 12.236], [6.278, 8.417, 12.836], [10.489, 1.35, 7.4], [3.357, 1.663, 6.12], [1.79, 5.206, 10.342], [8.288, 2.269, 6.48], [0.75, 4.771, 11.503], [3.321, 5.397, 10.844], [7.554, 6.812, 16.766], [7.965, 8.218, 10.38], [9.252, 4.658, 5.63], [2.946, 2.609, 7.401], [0.332, 9.541, 5.969], [5.396, 4.646, 12.486], [2.288, 4.052, 7.729], [7.985, 3.82, 6.162], [8.599, 2.178, 9.116], [7.768, 2.769, 10.351], [4.647, 9.438, 7.201], [2.836, 10.366, 9.234], [0.233, 6.815, 5.947], [1.908, 10.267, 7.919], [6.268, 4.406, 8.405], [8.918, 1.454, 7.718], [4.84, 5.424, 5.798], [7.74, 6.894, 15.138], [10.433, 8.205, 8.196], [3.22, 5.834, 13.316], [6.615, 3.817, 9.857], [7.622, 9.087, 7.475], [9.212, 7.171, 10.298], [4.16, 0.255, 6.348], [5.475, 5.844, 8.372], [10.427, 3.392, 11.837], [4.175, 7.852, 6.954], [10.364, 5.351, 6.585], [8.543, 8.26, 6.422], [1.026, 4.237, 6.728], [3.486, 7.388, 13.724], [0.316, 9.308, 17.125], [4.233, 2.712, 5.204], [6.999, 1.524, 11.038], [5.255, 3.833, 5.819], [6.879, 2.757, 13.987], [6.656, 0.671, 22.806], [1.719, 2.13, 18.763], [6.659, 4.171, 22.816], [1.405, 0.669, 22.807], [8.224, 9.655, 17.546], [2.7, 9.412, 22.437], [3.132, 3.196, 18.122], [6.797, 6.03, 18.695], [9.426, 2.419, 21.047], [5.404, 7.61, 19.212], [0.47, 2.266, 17.203], [9.248, 7.454, 15.232], [9.097, 7.671, 22.859], [6.704, 5.918, 20.854], [9.667, 0.568, 17.256], [7.289, 5.504, 14.409], [6.701, 9.421, 20.849], [1.418, 5.993, 18.656], [2.134, 8.238, 13.129], [5.926, 0.684, 19.176], [9.098, 3.806, 15.73], [6.705, 2.428, 20.852], [4.615, 4.185, 15.069], [8.818, 2.388, 14.322], [1.453, 5.915, 20.854], [2.703, 2.415, 22.44], [6.657, 7.672, 22.808], [6.582, 9.308, 18.663], [9.137, 0.862, 15.44], [7.952, 9.418, 22.433], [4.173, 9.414, 21.047], [0.039, 0.669, 21.333], [7.953, 2.417, 22.437], [7.996, 4.416, 18.633], [7.953, 5.918, 22.439], [2.701, 5.913, 22.442], [0.038, 7.668, 21.333], [3.846, 7.665, 22.864], [6.709, 2.558, 18.717], [3.851, 4.163, 22.866], [2.7, 7.818, 18.577], [5.287, 7.665, 21.336], [0.217, 7.664, 19.186], [4.175, 5.916, 21.054], [9.337, 7.775, 17.417], [1.404, 7.665, 22.809], [0.042, 4.168, 21.337], [0.549, 4.128, 19.175], [1.519, 9.428, 18.767], [9.097, 0.666, 22.858], [9.424, 9.419, 21.041], [5.486, 4.245, 19.192], [3.845, 0.66, 22.86], [1.455, 2.425, 20.853], [8.013, 7.622, 19.012], [2.806, 5.676, 17.259], [0.19, 0.557, 19.24], [4.162, 7.506, 17.25], [5.292, 4.168, 21.341], [10.337, 5.883, 17.385], [4.434, 4.184, 17.102], [5.308, 9.121, 17.143], [4.177, 2.418, 21.053], [1.451, 9.416, 20.85], [9.1, 4.166, 22.86], [5.286, 0.666, 21.334], [8.523, 2.024, 18.088], [9.601, 3.84, 17.578], [1.408, 4.168, 22.815], [2.703, 0.427, 18.416], [9.425, 5.918, 21.05], [5.386, 5.946, 17.201], [6.796, 7.977, 14.291], [0.697, 5.584, 14.703], [6.062, 4.274, 14.114], [3.606, 7.657, 15.268], [5.274, 0.667, 15.32], [5.811, 2.726, 17.011], [4.628, 8.168, 12.806], [2.451, 9.5, 12.051]]}, "structure_after_r2SCAN": {"cell_angstrom": [10.5, 10.5, 28.0], "elements": "O O Si O O Si O Si Si O O O Si O O O O O O O O O O Si O O O O O Si Si O Si Si O O O O Si O O O O Si Si O Si Si Si O O Si Si O Si O O O Si O O O Si O Si O O Si O O O Si O O Hf O O O Hf O Hf O O O O O O Hf O O Hf O O O O O Hf O Hf O Hf O Hf O Hf Hf O Hf Hf Hf O Hf O O Hf O O Hf O Hf O Hf O O O O O O O O Hf Hf O Hf O O O O Hf O Hf O O O O O Rb Ge O Rb O O Ge", "tags": "101110010000011110111100011001100101111000100010100000101101001000011010121221211211122112111121122211222212222121212122112212211112111222211212111111111", "positions_angstrom": [[6.764, 7.617, 11.462], [4.267, 9.809, 8.742], [2.371, 1.706, 11.557], [10.244, 3.131, 13.521], [0.786, 1.974, 11.395], [1.011, 0.326, 6.695], [6.202, 9.382, 6.821], [7.609, 0.25, 11.873], [4.406, 6.244, 7.163], [1.91, 1.123, 5.593], [3.037, 5.492, 7.554], [6.726, 3.792, 5.134], [10.164, 8.204, 6.582], [1.184, 6.521, 9.845], [8.673, 0.884, 12.828], [2.73, 0.41, 12.567], [8.859, 3.367, 11.315], [7.624, 4.59, 7.552], [2.398, 9.152, 10.394], [6.344, 9.938, 12.6], [3.071, 3.015, 12.215], [2.904, 1.192, 10.092], [8.337, 10.475, 7.812], [10.288, 6.881, 9.123], [7.386, 8.302, 8.86], [1.749, 3.956, 9.242], [8.314, 9.624, 10.914], [5.408, 3.419, 7.415], [9.9, 5.67, 8.117], [3.68, 4.551, 12.302], [6.098, 8.344, 12.765], [10.489, 1.35, 7.4], [3.357, 1.663, 6.12], [1.7, 5.093, 10.389], [8.288, 2.269, 6.48], [0.683, 4.59, 11.54], [3.233, 5.249, 10.901], [7.049, 6.748, 16.841], [7.902, 8.158, 10.388], [9.252, 4.658, 5.63], [2.946, 2.609, 7.401], [0.332, 9.541, 5.969], [5.244, 4.477, 12.592], [2.288, 4.052, 7.729], [7.985, 3.82, 6.162], [8.599, 2.178, 9.116], [7.734, 2.71, 10.357], [4.647, 9.438, 7.201], [2.819, 10.296, 9.265], [0.233, 6.815, 5.947], [1.908, 10.267, 7.919], [6.268, 4.406, 8.405], [8.918, 1.454, 7.718], [4.84, 5.424, 5.798], [7.355, 6.754, 15.234], [10.433, 8.205, 8.196], [3.07, 5.681, 13.36], [6.617, 3.797, 9.848], [7.622, 9.087, 7.475], [9.168, 7.14, 10.28], [4.16, 0.255, 6.348], [5.475, 5.844, 8.372], [10.362, 3.222, 11.946], [4.175, 7.852, 6.954], [10.364, 5.351, 6.585], [8.543, 8.26, 6.422], [1.026, 4.237, 6.728], [3.231, 7.229, 13.775], [-0.106, 9.038, 17.26], [4.233, 2.712, 5.204], [6.935, 1.446, 10.976], [5.255, 3.833, 5.819], [6.69, 2.595, 14.081], [6.226, 0.357, 22.928], [1.293, 1.862, 18.899], [6.229, 3.856, 22.938], [0.975, 0.355, 22.929], [7.808, 9.405, 17.685], [2.27, 9.097, 22.56], [2.611, 3.102, 18.335], [6.375, 5.743, 18.835], [8.996, 2.104, 21.169], [4.974, 7.303, 19.315], [0.062, 1.982, 17.317], [8.876, 7.258, 15.373], [8.668, 7.356, 22.981], [6.274, 5.603, 20.977], [9.251, 0.303, 17.359], [6.953, 5.342, 14.555], [6.271, 9.106, 20.971], [1.026, 5.7, 18.75], [1.968, 8.09, 13.101], [5.529, 0.375, 19.307], [8.823, 3.641, 15.805], [6.275, 2.113, 20.975], [4.335, 3.932, 15.176], [8.628, 2.227, 14.413], [1.023, 5.601, 20.977], [2.273, 2.1, 22.562], [6.227, 7.358, 22.93], [6.169, 9.011, 18.788], [8.711, 0.664, 15.538], [7.522, 9.103, 22.555], [3.743, 9.099, 21.169], [-0.391, 0.354, 21.455], [7.523, 2.102, 22.559], [7.546, 4.141, 18.659], [7.523, 5.603, 22.562], [2.272, 5.598, 22.564], [-0.392, 7.353, 21.456], [3.416, 7.35, 22.987], [6.278, 2.249, 18.841], [3.421, 3.849, 22.989], [2.289, 7.547, 18.654], [4.857, 7.351, 21.459], [-0.176, 7.364, 19.303], [3.745, 5.601, 21.176], [8.931, 7.516, 17.548], [0.975, 7.35, 22.932], [-0.388, 3.854, 21.459], [0.075, 3.847, 19.294], [1.11, 9.152, 18.9], [8.668, 0.351, 22.98], [8.994, 9.105, 21.163], [5.059, 3.933, 19.3], [3.416, 0.345, 22.982], [1.025, 2.11, 20.975], [7.616, 7.312, 19.141], [2.393, 5.46, 17.276], [-0.249, 0.269, 19.349], [3.786, 7.218, 17.365], [4.862, 3.853, 21.463], [9.948, 5.621, 17.493], [4.015, 3.882, 17.236], [4.893, 8.86, 17.281], [3.748, 2.103, 21.175], [1.021, 9.101, 20.973], [8.671, 3.852, 22.982], [4.857, 0.351, 21.457], [8.09, 1.762, 18.16], [9.197, 3.567, 17.687], [0.978, 3.853, 22.937], [2.286, 0.176, 18.595], [8.996, 5.603, 21.173], [4.984, 5.624, 17.33], [6.491, 7.814, 14.221], [0.423, 5.476, 14.83], [5.793, 4.06, 14.254], [3.424, 7.477, 15.303], [5.421, 0.289, 15.4], [5.295, 2.348, 17.173], [4.355, 8.193, 12.739], [2.753, 9.246, 12.081]]}, "run_times": ["melt and quench of 2 cells with the learned potential PET-MAD, 64 runs (153 atoms): 1,929 to 5,661 s each on 4 vCPUs (AMD EPYC, Intel Xeon).", "r²SCAN relaxation, 128 runs (153 atoms): 96 to 841 s each on 16 vCPUs (AMD EPYC, Intel Xeon).", "HSE06 single point, 4 runs (153 atoms): 446 to 728 s each on 16 vCPUs (AMD EPYC, Intel Xeon)."]}